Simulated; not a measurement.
{"formula": "Fe(BF4)F", "space_group": "C2/c", "property": "Bader charges", "method": {"name": "r²SCAN+U (U = 2.5 eV on Fe), with Bader's analysis of the density", "program": "our DFT code", "known_error": "In our tests on over 100 crystals, our DFT code's and VASP's mean charges of an element differed by 0.01 e in the median, and by about 0.3 e at most, in perchlorates, where our DFT code's match a calculation with all the electrons."}, "notes": ["Sites are numbered by element in the order of the structure's list, and are given only where an element's atoms differ by 0.05 e or more.", "A Bader charge is not an oxidation state: in a salt it's usually smaller, and in an alloy it also counts how the atoms share the space.", "Our own script averages the atoms' charges, and gives any maximum of the density on a bond between two like atoms of a non-metal or metalloid to those atoms.", "The remaining notes are on the crystal's structure and ground state.", "In our tests on five chlorides and bromides, the gap in r²SCAN with a U was up to 1.5 eV too narrow. We have tested no fluoride, whose gap may be several eV too narrow.", "r²SCAN+U can choose the wrong magnetic order, or give one to a crystal that really has none."], "caution": "The crystal's structure or ground state is in some doubt; see the notes after the results.", "structure": {"cell": {"a": 6.954, "b": 8.123, "c": 7.227, "beta": 116.09}, "sites": [["Fe", "4a", 0, 0, 0], ["B", "4e", 0, 0.3404, 0.25], ["F", "4e", 0, 0.9189, 0.25], ["F", "8f", 0.0868, 0.2407, 0.147], ["F", "8f", 0.1614, 0.4396, 0.3931]], "relaxed_in": "r²SCAN+U (U = 2.5 eV on Fe)", "starting_structure": "a calculated one from the Alexandria database"}, "values": {"mean_charges_e": {"Fe": 1.64, "B": 2.52, "F": -0.83}, "charges_of_unlike_sites_e": {"F1": -0.77, "F2": -0.85, "F3": -0.85}, "mean_basin_volumes_Å3": {"Fe": 10.1, "B": 1.0, "F": 15.3}}, "ground_state": {"method": "r²SCAN+U", "program": "our DFT code", "energy_above_hull_meV_per_atom": 5, "magnetic_order": "antiferromagnetic"}, "notes_on_the_results": {"notes": ["The basins leave out 4% of the cell, where the density is under 0.001 electrons per bohr³.", "The remaining notes are on the crystal's structure and ground state.", "The crystal lies 5 meV per atom above another structure of this formula, one from our own calculations in space group P4/n."]}, "run_times": {"this_property": ["Our DFT code, r²SCAN+U single point with Bader charges (14 atoms, 243 k-points, spin-polarised): 31 s on 16 vCPUs (AMD EPYC)."]}}